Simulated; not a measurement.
{"formula": "Nd2AuP3", "space_group": "Pnma", "property": "optical response and colour of a metal", "method": {"name": "r²SCAN", "program": "our DFT code", "known_error": "In our tests on 21 metals, its reflectance near 633 nm missed the measured one by 4 percentage points in the median, but by 19 to 28 in copper, TiN and AuAl₂, and in an earlier test by 38 in VN."}, "notes": ["The spectrum is that of independent particles, without local fields or spin–orbit coupling. The free electrons' damping isn't calculated, but taken as 0.1 eV. The transitions between bands are smeared by 0.1 eV, and their lifetimes, which would smooth peaks and dips, are left out.", "A reflectance is a flat surface's at normal incidence, and the colour is that of its mirror reflection in daylight. They and ε are means over polarisations. The film is free-standing and has that mean ε, and the sunlight is AM1.5G. The sphere is far smaller than the wavelength, and a value for a range is a mean over photon energy.", "The 4f electrons of Nd are held in the core, so every transition from or to them is missing.", "The lowest plasmon is taken as the first energy at which ε₁ rises through zero with an ε₂ under 2, or under 5 if that zero is sharp. The strongest peak of energy loss can lie far higher. Over 8 eV ε₁ often grazes zero, so the plasmon can be many eV wide, and another zero could have counted. Its energy hasn't been tested against measurement.", "The remaining notes are on the crystal's structure and ground state.", "A measured crystal that otherwise matches it is reported with a distortion to a lower symmetry, which the calculated one lacks.", "Nd is calculated as trivalent, with its 4f electrons held in the core, so their moment and levels are left out. Its PAW file is pslibrary's, regenerated with an added f projector that was set by agreement with VASP.", "The ground state's values with spin–orbit coupling are our DFT code's without it, plus the changes that VASP finds in r²SCAN, since our DFT code can't add it with our PAW files that hold 4f electrons in the core."], "values": {"unscreened_plasma_energy_of_free_electrons_eV": 1.39, "least_unscreened_plasma_energy_over_polarisations_eV": 0.98, "polarisation_of_plasmon_and_onset": "along b", "lowest_plasmon_eV": 16.21, "interband_onset_eV": null, "reflectance_percent": {"450 nm": 46, "550 nm": 45, "633 nm": 43, "650 nm": 44}, "permittivity_at_633_nm": {"ε1": 12, "ε2": 15}, "interband_ε2": {"0.5 eV": 12, "0.75 eV": 14, "1 eV": 14, "1.25 eV": 13, "1.5 eV": 15, "2 eV": 15, "3 eV": 15, "5 eV": 9.4}, "colour_CIELAB": {"L*": 73, "a*": -2, "b*": -1, "C*": 2}, "sunlight_absorbed_by_an_opaque_piece_percent": 55, "daylight_through_a_10_nm_film_percent": 26, "width_of_hyperbolic_range_eV": 0.0, "absorption_of_a_small_sphere_in_water_um2_per_um3": {"400 to 700 nm": 11, "700 to 1350 nm": 3.6}, "mean_interband_ε2_from_800_to_2500_nm": 14}, "structure": {"cell": {"a": 7.736, "b": 4.186, "c": 16.295}, "sites": [["Nd", "4c", 0.0938, 0.25, 0.2049], ["Nd", "4c", 0.234, 0.25, 0.4787], ["Au", "4c", 0.4988, 0.25, 0.8544], ["P", "4c", 0.0365, 0.25, 0.9052], ["P", "4c", 0.2024, 0.25, 0.7963], ["P", "4c", 0.3846, 0.25, 0.0903]], "relaxed_in": "r²SCAN", "starting_structure": "a measured one from the Crystallography Open Database"}, "ground_state": {"method": "r²SCAN", "program": "our DFT code", "energy_above_hull_meV_per_atom": 54, "magnetic_order_without_4f_moments": "none"}, "notes_on_the_results": {"notes": ["The free electrons' plasma energy is 1.39 eV (1.1 along a, 1.9 along b and 1.0 along c). The plasmon is given for light polarised along b, where the crystal conducts best. That polarisation's ε₁ first rises through zero at 0.38 eV, but with an ε₂ of 15 that is too damped to count as a plasmon. The lowest zero that is sharp, or has little loss, is the plasmon at 16.21 eV.", "Up to 8 eV, the mean ε₂ of the transitions between bands has a local peak of 18 at 2.5 eV. For light polarised along b, the ε₂ of the transitions between bands is already over 1 at 0.3 eV, the lowest energy that is looked at, so no onset is given. A clear window, in which it stays under 1 just above the plasmon, is looked for only where the plasmon lies under 5 eV.", "At 633 nm, depending on the polarisation, it reflects 44% along a, 39% along b and 47% along c, a contrast of 8 points.", "The absorption of a small sphere of it in water has no strong, clear peak between 0.5 and 5 eV, but rises to 50 μm² per μm³ by 5 eV. The sphere's plasmon needs ε₁ near −3.5 and a small ε₂.", "From 4.57 eV to 5.21 eV, ε₁ is negative for one polarisation and positive for another, and that is the widest of several such stretches. But to count as hyperbolic it has to be larger in size than ε₂ in both, and no such range is 0.05 eV wide. Within that stretch it comes nearest at 4.96 eV, where ε is 0.38 + 9.2i along a, 0.67 + 9.1i along b and −0.78 + 9.9i along c.", "The remaining notes are on the crystal's structure and ground state.", "The crystal's relaxation began in space group P2_1/c with 24 atoms in the primitive cell, and ended within 0.03 Å of the higher symmetry of space group Pnma."]}, "run_times": {"this_property": ["Our DFT code, r²SCAN single point with independent-particle optics (24 atoms, 112 k-points, 56-point k-mesh for the optics, 302 bands, k·p interpolation between the k-points): 88 s on 16 vCPUs (AMD EPYC)."]}}